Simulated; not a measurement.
{"formula": "PdAgZnGa", "space_group": "F-43m", "property": "relaxed structure and formation energy", "method": {"name": "r²SCAN", "program": "dft", "known_error": "On alloys and other crystals with few anions or none in our tests, it missed measured formation enthalpies by 0.05 eV per atom and volumes by 1.5% on average. Its competing phases and elements may have used any of our builds. Put on one zero, their energies agreed within 0.13 meV per atom in nine of ten, but about one magnetic run in fifty ended in another state."}, "notes": ["A learned potential took the relaxation's first steps, and DFT finished it. No distortion of lower symmetry was looked for, except any that an order of spins or orbitals brings, so the crystal may be unstable against one.", "The hull is built from a list of measured and predicted phases of these elements, in the same method. Most of those were relaxed by a learned potential and then loosely by DFT, which in a few left the potential's cell as it was.", "In our tests the cohesive energies of 22 transition metals missed by 0.4 eV per atom on average, and a compound carries its elements' errors in proportion.", "The states at the Fermi level are averaged over about 0.1 eV.", "The formation energy is relative to fcc Pd (ferromagnetic in r²SCAN, unlike the real metal; the moments lower that metal by about 10 meV per Pd atom), fcc Ag, hcp Zn and α-Ga.", "Our list of phases has no other structure of this formula, so none was compared."], "values": {"formation_energy_eV_per_atom": -0.277, "energy_above_hull_meV_per_atom": 77, "cohesive_energy_eV_per_atom": 3.1, "band_gap_eV": 0.0, "states_at_fermi_level_per_eV_per_atom": 0.28, "unenhanced_sommerfeld_coefficient_mJ_per_K2_per_mol_of_atoms": 0.65, "density_g_per_cm3": 9.68, "volume_Å3_per_atom": 14.98, "magnetic_order": "none", "dimensions_of_bonding": 3, "is_polar": false, "nearest_neighbours_Å": {"Ag–Zn": 2.69, "Pd–Ga": 2.69, "Pd–Zn": 2.69}, "neighbours": {"Pd": "4 Zn at 2.69 Å, 4 Ga at 2.69 Å and 6 Ag at 3.11 Å", "Ag": "4 Zn at 2.69 Å, 4 Ga at 2.69 Å and 6 Pd at 3.11 Å", "Zn": "4 Pd at 2.69 Å, 4 Ag at 2.69 Å and 6 Ga at 3.11 Å", "Ga": "4 Pd at 2.69 Å, 4 Ag at 2.69 Å and 6 Zn at 3.11 Å"}, "lowest_mixture_of_other_formulas": [{"formula": "PdGa", "space_group": "P2_13", "share_of_atoms": 0.375, "formation_energy_eV_per_atom": -0.656, "structure_is_from": "the Materials Project"}, {"formula": "Ag4ZnGa", "space_group": "Pnma", "share_of_atoms": 0.375, "formation_energy_eV_per_atom": -0.036, "structure_is_from": "Alexandria"}, {"formula": "PdZn3", "space_group": "I4/mmm", "share_of_atoms": 0.25, "formation_energy_eV_per_atom": -0.376, "structure_is_from": "the Materials Project"}], "energy_above_that_mixture_meV_per_atom": 77}, "structure": {"cell": {"a": 6.211}, "sites": [["Pd", "4a", 0, 0, 0], ["Ag", "4b", 0.5, 0.5, 0.5], ["Zn", "4c", 0.25, 0.25, 0.25], ["Ga", "4d", 0.75, 0.75, 0.75]], "relaxed_in": "r²SCAN", "before_relaxation": {"source": "a calculated one from the Alexandria database", "space_group": "F-43m", "cell": {"a": 6.289}, "sites": [["Pd", "4a", 0, 0, 0], ["Ag", "4b", 0.5, 0.5, 0.5], ["Zn", "4c", 0.25, 0.25, 0.25], ["Ga", "4d", 0.75, 0.75, 0.75]]}}, "notes_on_the_results": {"notes": ["No lower state came from starting with parallel spins."]}, "run_times": {"relaxation_and_ground_state": ["The learned potential PET-MAD, first guess at the structure, which DFT may not use (4 atoms): 14 s on 4 vCPUs (Intel Xeon).", "r²SCAN single point, 4 runs (4 atoms): from 4 s (8×8×8 k-mesh, light settings) to 7 s (8×8×8 k-mesh, spin-polarised, light settings) on 4 vCPUs (AMD EPYC), summing to 22 s.", "r²SCAN relaxation, 2 runs (4 atoms): 7 s (9×9×9 k-mesh, 4 steps) and 13 s (15×15×15 k-mesh, 5 steps) on 4 vCPUs (AMD EPYC).", "r²SCAN single point with band energies (4 atoms, 9×9×9 k-mesh, bands at 132 k-points): 10 s on 4 vCPUs (AMD EPYC).", "Together these used 4.4 vCPU-minutes."]}}